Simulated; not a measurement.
{"formula": "La2Co2GaC", "space_group": "Immm", "property": "altermagnetism and spin splitting", "method": {"name": "r²SCAN", "program": "dft", "known_error": "Its classing of a given order agreed with a second analysis for all 137 antiferromagnets in our tests, so it is as sure as the calculated order and structure."}, "caution": "The crystal's structure or ground state is in some doubt; see the notes after the results.", "structure": {"cell": {"a": 4.203, "b": 6.006, "c": 8.989}, "sites": [["La", "4i", 0, 0, 0.31], ["Co", "4g", 0, 0.2053, 0], ["Ga", "2b", 0, 0.5, 0.5], ["C", "2d", 0.5, 0, 0.5]], "relaxed_in": "r²SCAN", "starting_structure": "a calculated one, made by putting other elements into a structure from the Materials Project or the Crystallography Open Database and relaxing it with the learned potential PET-OMat"}, "values": {"is_altermagnet": false, "largest_spin_moment_within_a_sphere_μB": 0.74}, "ground_state": {"method": "r²SCAN", "program": "dft", "energy_above_hull_meV_per_atom": 0, "magnetic_order": "antiferromagnetic"}, "notes_on_the_results": {"notes": ["In the calculated order, spins are parallel out to 2.47 Å, and opposed in all of the Co–Co pairs at 3.54 Å and in all at 4.20 Å. The real crystal's pattern can be another.", "It isn't an altermagnet, since a translation takes one spin's atoms to the other's, which makes the two spins' bands the same at every k-point. None of the orders that were searched is one.", "The remaining notes are on the crystal's structure and ground state.", "DFT often gives a metal weak moments that the real one lacks, so this one's may not be real."]}}